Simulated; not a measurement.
{"formula": "TiPtGe", "space_group": "F-43m", "property": "point defect", "of": {"defect": "Pt vacancy"}, "method": {"name": "r²SCAN supercell at one k-point, searched from several starting structures in PBEsol, corrected for its size, and set against HSE06's band edges", "program": "VASP 6.6.1, with our DFT code for the band edges and the permittivity, and pydefect 0.10.1 for the correction", "known_error": "This sort of defect wasn't checked systematically, but donors' levels deeper than 0.1 eV were 0.4 eV from measured ones on average, and anion vacancies' 0.6 eV; formation energies were 0.5 eV off for Schottky and Frenkel pairs, nearly all in halides, and a like calculation of neutral oxygen vacancies was 0.8 eV off."}, "notes": ["Each charge's spin was chosen in PBEsol, at a k-point that splits degenerate levels, so a higher one may be the true one.", "The remaining notes are on the crystal's structure and ground state.", "In an intermetallic compound, boride, carbide or silicide of a transition metal, the gap in r²SCAN can be too wide as well as too narrow.", "With spin–orbit coupling a gap in r²SCAN is usually too narrow, so it needn't be nearer the real one than the gap without."], "caution": "Some of these results are doubtful; see the notes after them.", "values": {"host_band_gap_eV": 1.63, "stable_charges": [0], "further_charges_may_be_stable": true, "transition_levels": [], "formation_energy_with_fermi_level_at_valence_band_top_eV": {"0": 1.82}, "formation_energy_with_fermi_level_in_mid_gap_eV": 1.82, "growth_for_these_energies": {"favours_the_defect": "most", "chemical_potentials_from_elements_at_0_K_eV": {"Pt": -1.6}, "in_equilibrium_with": ["elemental Ge", "solid Ti₅Ge₄ from the Materials Project"]}, "opposite_growth": {"chemical_potentials_from_elements_at_0_K_eV": {"Pt": -0.56}, "in_equilibrium_with": ["solid PtGe from the Materials Project", "solid TiPt₃ from the Materials Project"], "adds_to_formation_energy_eV": 1.03}}, "structure": {"cell": {"a": 5.948}, "sites": [["Ti", "4a", 0, 0, 0], ["Pt", "4c", 0.25, 0.25, 0.25], ["Ge", "4b", 0.5, 0.5, 0.5]], "relaxed_in": "r²SCAN", "starting_structure": "a calculated one from the Materials Project"}, "ground_state": {"method": "r²SCAN", "program": "our DFT code", "energy_above_hull_meV_per_atom": 0, "magnetic_order": "none"}, "notes_on_the_results": {"notes": ["Charges from +2 to −4 were calculated, in a supercell of 48 atoms whose images lie 10.3 Å apart. There, at one mean-value k-point, away from Γ, VASP relaxed 15 defect structures with PBEsol, and then, with r²SCAN, the best at each charge that the defect held. A relaxation stops, often at its first step in the second functional, once it is predicted to gain under 4 meV more in the first or 8 meV in the second, and that gain is counted. One that runs out of steps may have up to 50 meV left. The size correction (after Kumagai and Oba) uses a static permittivity of 22.", "Aligned by the mean electrostatic potential, HSE06's valence-band top lies 0.20 eV below r²SCAN's, and its conduction-band bottom 0.33 eV above r²SCAN's, whose gap is 1.09 eV with the supercell's settings. These values leave out spin–orbit coupling, which narrows the ground state's gap by 0.13 eV. Unless it is said below, a deep level stays put while those edges move, so its depth changes by that edge's shift.", "At a charge of 0, its 4 nearest Ti (at first 2.58 Å away) move about 0.2 Å inwards, and its 4 nearest Ge (at first 2.58 Å away) move about 0.1 Å inwards. At a charge of −2, with two unpaired electrons and 79% of the atoms' spin on four Ti, its 4 nearest Ti (at first 2.58 Å away) move about 0.3 Å inwards, and its 4 nearest Ge (at first 2.58 Å away) move about 0.1 Å inwards.", "At a charge of −1 the defect can capture an electron from the conduction-band bottom, which frees 1.01 eV. Its luminescence isn't settled, since its level (−1/−2) turns on whether one of its orbitals moves with a band edge, which is in doubt, so these numbers are only for information. The atoms then move, by 1.1 amu^½ Å in mass-weighted distance, and give 0.13 eV to phonons, so the emission peaks at 0.88 eV. Of that relaxation, 0.06 eV is the correction for the cell's size, mostly for the ions' polarisation beyond it. The motion and its forces are only those within the cell. They relax too little within the cell for the phonons' energy to be told from noise, but by a classical estimate the band is 0.19 eV wide at half its height at 300 K. As it came, that energy is 24 meV, for a Huang–Rhys factor of 5.3, which is only for information. The two states' parabolas cross 1.5 eV up, which is the classical barrier to capture without light. Any error in HSE06's gap passes into these energies. This capture is at the level (−1/−2), 0.62 eV above the valence-band top and 1.01 eV below the conduction-band bottom. That isn't among the levels above, since the state at a charge of −1 misses being stable by 0.35 eV where it comes nearest. In that state, with one unpaired electron and 72% of the atoms' spin on four Ti, its 4 nearest Ti (at first 2.58 Å away) move about 0.25 Å inwards, and its 4 nearest Ge (at first 2.58 Å away) move about 0.1 Å inwards.", "The charge −1 misses being stable by 0.35 eV. But its electron is taken to move with the conduction-band bottom from r²SCAN to HSE06, which adds 0.33 eV, while those at −2 aren't, in much the same structure. So it may be stable, and its energy and levels aren't settled. Whether a charge more negative than 0 is stable isn't known, since that turns on an energy that this method can't give.", "These numbers aren't settled, and are only for information. With the Fermi level at the valence-band top, the formation energy came out at 3.13 eV at a charge of −1, 3.75 eV at −2, 5.71 eV at −3 and 7.71 eV at −4. Counted from the valence-band top, the runs put the level (0/−2) at 0.96 eV."]}, "run_times": {"this_property": ["Our DFT code, r²SCAN single point (3 atoms, 6×6×6 k-mesh): 4 s on 4 vCPUs (AMD EPYC).", "Our DFT code, HSE06 single point with band energies (3 atoms, 7×7×7 k-mesh, bands at 3 k-points): 24 s on 16 vCPUs (AMD EPYC).", "Our DFT code, r²SCAN single point with band energies (3 atoms, 7×7×7 k-mesh, bands at 4 k-points): 6 s on 4 vCPUs (AMD EPYC).", "Our DFT code, r²SCAN DFPT Γ-point phonons, permittivity and Born charges with their ground state (3 atoms, 7×7×7 k-mesh, further k-points of its own for the field's response): 13 s on 4 vCPUs (AMD EPYC).", "pydefect, finite-size charge corrections, 19 runs: 2 to 4 s each on 4 vCPUs, summing to 50 s.", "Its runs, timed or not, include those on the perfect crystal, and any on an element, but not those behind its hull of competing phases."]}}